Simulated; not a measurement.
{"formula": "SrCeF6", "space_group": "Fm-3m", "property": "orbital make-up of the electronic states", "method": {"name": "r²SCAN, with Löwdin's projections of the states", "program": "our DFT code", "known_error": "In our tests on 61 crystals, our DFT code and VASP agreed within 0.05 eV on a centre and 1 point on a share nine times in ten, but another choice of orbitals often changes a share by 10 to 60% of itself, and typically moves a centre by 0.1 eV, or by 0.3 for an early metal's d and 0.7 for a metal's p."}, "notes": ["Our DFT code projects the states on free atoms' orbitals, made orthogonal by Löwdin's method, and our own script averages over energy, so counts and shares are approximate.", "A shell's centre is the mean energy of the middle 80% of its filled states, over all its element's atoms, and its marks are the means around their 10% and 90% points. Its count includes its share of the bonds, so a formally empty shell has one too.", "What a shell has below the lowest energy that is counted, as in the 2s bands of N, O and F, is left out, so its count can be short.", "Energies are from the valence-band top, and states are counted down to −12 eV. A shell may have gaps between its marks, so its centre is a mean and needn't be a level. Weight in a distant band can pull a mark far out, and the centre too.", "The shares of the highest filled and the lowest empty state are means over any states that are degenerate with them. Those within 0.3 eV can differ, since a flatter band nearby can outweigh that state.", "The rest of the states lies in shells that aren't named, such as most elements' outer s, or in no orbital, as between the atoms. Most metals' empty p shells aren't projected on, so their neighbours' counts and shares take in part of that weight.", "The empty d shell of Sr is projected on for the shares, and not for the counts.", "The d shells of Sr and Ce are wide enough to take in part of the neighbours' states, so their weight in the filled states can be too high.", "These states are calculated without spin–orbit coupling, which would split Ce 4f.", "The remaining notes are on the crystal's structure and ground state.", "The gap of a halide in r²SCAN is typically 25 to 35% too narrow, by our tests."], "caution": "The crystal's structure or ground state is in some doubt; see the notes after the results.", "values": {"filled_shells": {"Ce 5d": {"electrons_per_atom": 1.1, "centre_eV": -1.42, "lower_mark_eV": -2.1, "upper_mark_eV": -1.1}, "Ce 4f": {"electrons_per_atom": 0.8, "centre_eV": -0.64, "lower_mark_eV": -0.9, "upper_mark_eV": -0.2}, "F 2p": {"electrons_per_atom": 5.5, "centre_eV": -0.68, "lower_mark_eV": -1.7, "upper_mark_eV": -0.1}}, "shares_within_0.3_eV_of_the_valence_band_top_percent": {"F 2p": 95, "Ce 4f": 1, "Sr 4d": 1, "the rest": 3}, "shares_within_0.3_eV_of_the_conduction_band_bottom_percent": {"Ce 4f": 97, "F 2p": 3}, "shares_of_the_highest_filled_state_percent": {"F 2p": 90, "Ce 4f": 3, "the rest": 7}, "shares_of_the_lowest_empty_state_percent": {"Ce 4f": 100}}, "structure": {"cell": {"a": 9.167}, "sites": [["Sr", "4a", 0, 0, 0], ["Ce", "4b", 0.5, 0.5, 0.5], ["F", "24e", 0.2636, 0, 0]], "relaxed_in": "r²SCAN", "starting_structure": "a calculated one from the Alexandria database"}, "ground_state": {"method": "r²SCAN", "program": "our DFT code", "energy_above_hull_meV_per_atom": 97, "magnetic_order": "none"}, "notes_on_the_results": {"notes": ["The remaining notes are on the crystal's structure and ground state.", "The crystal lies 97 meV per atom above another structure of this formula, one from our own calculations in space group P2_1/m."]}, "run_times": {"this_property": ["Our DFT code, r²SCAN single point with density of states, 2 runs (8 atoms, 5×5×5 k-mesh, 11×11×11 k-mesh for the density of states): 6 to 7 s each on 16 vCPUs (AMD EPYC).", "Of these, the runs added for the analysis of the shells (methods run: r²SCAN) used 1.9 vCPU-minutes.", "Of these, the runs added for the analysis of the band edges (methods run: r²SCAN) used 96 vCPU-seconds.", "A calculation may also rest on runs that weren't added for it."]}}